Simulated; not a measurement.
{"formula": "Si(CN2)2", "space_group": "Pn-3m", "property": "effective masses", "method": {"name": "r²SCAN without spin–orbit coupling or phonons, as the bare bands' conductivity masses, averaged over each edge's carriers at 300 K", "program": "The DFT code and BoltzTraP2 26.3.1", "known_error": "In our tests against HSE06 with spin–orbit coupling, r²SCAN's mean masses were 8% off for the electrons of 12 semiconductors and 13% off for the holes of nine, which were mostly too light."}, "notes": ["The distance to the next band is the least at one k-point, among the states within 0.1 eV of the edge.", "Coordinates of k are in the reciprocal axes of the conventional cell.", "The remaining notes are on the crystal's structure and ground state.", "The gap in r²SCAN is typically 20 to 30% too narrow, by our tests."], "caution": "Some of these results are doubtful; see the notes after them.", "values": {"electron_mass_mₑ": 1.5, "electron_density_of_states_mass_mₑ": 6.2, "effective_density_of_conduction_states_at_300_K_per_cm3": 3.9e+20, "conduction_bottom_at": "near k = (0.27, 0.27, 0.27)", "distance_to_the_next_conduction_band_eV": 0.0, "hole_mass_mₑ": 1.1, "hole_density_of_states_mass_mₑ": 7.0, "effective_density_of_valence_states_at_300_K_per_cm3": 4.7e+20, "valence_top_at": "Γ", "distance_to_the_next_valence_band_eV": 0.0}, "structure": {"origin_choice": 2, "cell": {"a": 6.641}, "sites": [["Si", "2a", 0.25, 0.25, 0.25], ["C", "4b", 0, 0, 0], ["N", "8e", 0.1043, 0.1043, 0.1043]], "relaxed_in": "r²SCAN", "starting_structure": "a calculated one from the Materials Project"}, "ground_state": {"method": "r²SCAN", "program": "dft", "energy_above_hull_meV_per_atom": 222, "magnetic_order": "none"}, "notes_on_the_results": {"notes": ["Three bands meet at the valence top.", "HSE06 puts the conduction bottom at Γ, so the electrons' masses may differ from these."]}, "run_times": {"this_property": ["r²SCAN single point with band energies, 2 runs (14 atoms, 32 k-points): 4 s (bands at 19 k-points) and 7 s (bands at 39 k-points) on 4 vCPUs (AMD EPYC).", "r²SCAN single point with band energies, 4 runs (14 atoms, 32 k-points): from 6 s (bands at 94 k-points) to 18 s (bands at 243 k-points) on 16 vCPUs (AMD EPYC), summing to 54 s.", "BoltzTraP2, band interpolation and Boltzmann transport (14 atoms, 7 bands, 367 irreducible k-points): 9 s on 4 vCPUs (Intel Xeon).", "Together these used 16 vCPU-minutes."]}}